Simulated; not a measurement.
{"material": "P6/mmm ScB₂(10-11) on P6₃mc Ru₇B₃(10-10)", "family": "joints between two conductors", "design": {"substrate": "Ru7B3", "film": "ScB2", "fit": 1}, "method": "One abrupt interface between two stoichiometric slabs in vacuum, at 0 K, with the film strained to the substrate. Indices are on the axes of each space group's standard setting. Each crystal was relaxed beforehand in r²SCAN+rVV10 in VASP. The learned potential PET-MAD ranked its faces and endings, and with D3 chose the arrangement, and but for magnetic metals and some other magnets set the film's thinning and inner displacements and each slab's far face, which DFT holds as they are. r²SCAN+rVV10 in our DFT code (PAW, 480 eV, dipole correction) relaxed up to 6 Å on each side of the interface, and the same atoms of each slab alone, for up to three pairs of endings. The values are those of the pair with the highest work of separation less the cost of its two cuts, which is the potential's less what the bare slabs gain in DFT.", "check_against_measurements": {"summary": "The works were compared with published values for 30 pairs. The 6 pairs of solid elements, whose values rest on estimated surface energies, were 0.27 J/m² off (root mean square), but the 24 of a metal on a carbide, nitride or boride, mostly measured as liquid drops and then raised by 28% (the median by which the solid metals' calculated surface energies exceed their liquids' measured surface tensions), were 1.3 J/m² too high on average, and their differences hardly beat predicting none (1.15 against 1.26 J/m²). The work functions of 41 faces, nearly all of elements, were 0.31 eV off, and 0.11 eV too low on average. Works between other compounds, and the distance, are unchecked. About a fifth of the library was added after this comparison: most of its magnets, ordered alloys and semimetals, every crystal of over 24 atoms, and those with Pr, Nd or a noble gas.", "properties": {"work of separation": {"bar": "missed, with an error in a change of 1.18 J/m², against a bar of 0.45 and 1.44 for predicting no change", "least_change_taken_as_resolved": "1.45 J/m²"}, "contact potential": {"bar": "missed, with an error in a change of 0.41 eV, against a bar of 0.30 and 0.82 for predicting no change", "least_change_taken_as_resolved": "0.45 eV"}}}, "warnings": ["Nothing tests how far the two crystals would react in time, or whether this interface could be grown. Other faces, endings or oxygen contents can give very different values."], "substrate": {"formula": "Ru7B3", "space_group": "P6_3mc", "lattice_lengths_A": [7.454, 7.454, 4.7], "face": "(10-10)", "cells_in_the_ending": 1, "outer_planes_before_relaxing": "Ru₃, B₂ at 0.7 Å, Ru at 1.0 Å, RuB at 1.7 Å", "on_the_relaxed_bare_face": "each element's outermost atom lies at a depth of 0.0 Å for Ru and 0.2 Å for B", "bare_work_function_eV": 4.82}, "film": {"formula": "ScB2", "space_group": "P6/mmm", "lattice_lengths_A": [3.143, 3.143, 3.53], "face": "(10-11)", "cells_in_the_ending": 1, "outer_planes_before_relaxing": "B, Sc at 0.4 Å, B at 0.7 Å, B at 2.2 Å", "on_the_relaxed_bare_face": "each element's outermost atom lies at a depth of 0.0 Å for B and 0.1 Å for Sc", "note": "The lattice lengths are the unstrained crystal's, and the bare levels the strained film's.", "bare_work_function_eV": 3.83}, "fit": "5 cells of ScB₂(10-11) on 2 of Ru₇B₃(10-10), with [2-1-1-3] along [0001], in 70.1 Å² and 170 atoms; the film is strained by +1.8% and −1.8% in the plane and +0.1% along its normal", "values": {"work_of_separation_J_per_m2": 4.33, "shortest_distance_across_A": 1.8, "contact_potential_eV": -0.99}, "standard_errors": {}, "definitions": {"work_of_separation_J_per_m2": "The energy to part the interface into two relaxed slabs, with the film still strained.", "shortest_distance_across_A": "The shortest distance between an atom of the substrate and one of the film.", "contact_potential_eV": "The film's work function less the substrate's, on the bare faces that join."}, "search": ["the learned potential PET-MAD, with D3's dispersion, relaxed 48 placings of 3 pairs of endings, and has a work of separation of 4.73 J/m² for this one", "Ru₇B₃ ends, before relaxing and in one cell of its face, in Ru₃, B₂ at 0.7 Å, Ru at 1.0 Å, RuB at 1.7 Å", "ScB₂ ends, before relaxing and in one cell of its face, in B, Sc at 0.4 Å, B at 0.7 Å, B at 2.2 Å"], "other_endings": ["in the same DFT with Ru₇B₃ ending in Ru₂, B₂ at 0.4 Å, Ru at 0.8 Å, RuB at 1.5 Å (the cut goes through a plane of Ru₃, and leaves it partly filled, with Ru₂), which ranks 0.50 J/m² behind: contact potential −0.98 eV and work of separation 4.10 J/m², with a bare work function of 4.81 eV for Ru₇B₃ and B–B nearest across (its joined cell's furthest atom, of B, moved 0.55 Å)", "in the same DFT with Ru₇B₃ ending in Ru, Ru₃ at 1.3 Å, B₂ at 1.8 Å, Ru at 2.1 Å (the cut goes through a plane of Ru₃, and leaves it partly filled, with Ru), which ranks 0.77 J/m² behind: contact potential −0.89 eV and work of separation 3.86 J/m², with a bare work function of 4.72 eV for Ru₇B₃ and B–B nearest across (its joined cell's furthest atom, of B, moved 1.21 Å; less sure, for a rearranged joined cell)"], "bonding": "shortest distance across 1.80 Å (B–B, the film's atom first); contacts within 1.17 times their covalent radii and 0.7 Å of both atoms' shortest: B–B 2.9 per nm² at 1.80–1.88 Å, B–Ru 18.6 per nm² at 2.13–2.61 Å, Sc–B 4.3 per nm² at 2.42–2.88 Å, Sc–Ru 17.1 per nm² at 2.55–3.24 Å", "structure": {"cell_A": [[4.7, 0.0, 0.0], [0.0, 14.907, 0.0], [0.0, 0.0, 38.4]], "symbols": "Ru Ru Ru B B Ru Ru B Ru Ru Ru Ru B Ru Ru B B Ru Ru Ru Ru Ru Ru B B Ru Ru B Ru Ru Ru Ru B Ru Ru B B Ru Ru Ru Ru Ru Ru B B Ru Ru B Ru Ru Ru Ru B Ru Ru B B Ru Ru Ru Ru Ru Ru B B Ru Ru B Ru Ru Ru Ru B Ru Ru B B Ru Ru Ru B Sc B B Sc B B Sc B B Sc B B Sc B B Sc B B Sc B B Sc B B Sc B B Sc B B Sc B B Sc B B Sc B B Sc B B Sc B B Sc B B Sc B B Sc B B Sc B B Sc B B Sc B B Sc B B Sc B B Sc B B Sc B B Sc B B Sc B B Sc B B Sc B B Sc B", "substrate_atoms": 80, "positions_from_the_learned_potential_A": [[4.49, 3.72, 7.15], [3.14, 6.04, 7.37], [3.14, 1.41, 7.38], [1.04, 5.44, 7.4], [1.05, 2.01, 7.41], [0.88, 14.91, 8.02], [2.19, 3.72, 8.29], [3.55, 14.9, 8.8], [4.66, 2.34, 9.31], [4.66, 5.11, 9.31], [2.29, 6.02, 9.87], [2.29, 1.43, 9.87], [1.32, 3.73, 10.27], [0.0, 7.45, 10.62], [3.16, 3.73, 11.26], [3.59, 1.61, 11.54], [3.59, 5.84, 11.54], [0.83, 2.37, 11.98], [0.83, 5.09, 11.98], [2.35, 0.0, 12.21], [0.01, 0.0, 13.32], [3.18, 2.37, 13.56], [3.18, 5.1, 13.58], [1.23, 1.63, 14.01], [1.2, 5.82, 14.02], [0.79, 3.73, 14.32], [2.39, 0.02, 14.89], [3.63, 3.75, 15.27], [4.68, 6.07, 15.76], [4.65, 1.35, 15.68], [2.31, 2.34, 16.24], [2.33, 5.1, 16.3], [1.32, 14.88, 16.73], [4.57, 3.68, 17.22], [3.31, 14.66, 17.84], [3.5, 5.3, 17.99], [3.47, 1.91, 17.94], [0.75, 6.15, 18.47], [0.84, 1.35, 18.23], [2.15, 3.66, 18.61], [4.49, 11.18, 7.15], [3.14, 13.49, 7.37], [3.14, 8.87, 7.38], [1.04, 12.89, 7.4], [1.05, 9.46, 7.41], [0.88, 7.45, 8.02], [2.19, 11.18, 8.29], [3.55, 7.45, 8.8], [4.66, 9.8, 9.31], [4.66, 12.56, 9.31], [2.29, 13.48, 9.87], [2.29, 8.88, 9.87], [1.32, 11.18, 10.27], [0.0, 14.91, 10.62], [3.16, 11.18, 11.26], [3.59, 9.06, 11.54], [3.59, 13.3, 11.54], [0.83, 9.82, 11.98], [0.83, 12.54, 11.98], [2.35, 7.45, 12.21], [0.01, 7.45, 13.32], [3.18, 9.81, 13.54], [3.21, 12.55, 13.53], [1.24, 9.06, 13.98], [1.27, 13.31, 13.97], [0.84, 11.21, 14.33], [2.34, 7.42, 14.91], [3.64, 11.16, 15.19], [4.67, 13.56, 15.68], [4.66, 8.8, 15.66], [2.3, 9.77, 16.14], [2.36, 12.57, 16.14], [1.26, 7.47, 16.8], [0.01, 11.23, 17.07], [3.19, 7.44, 17.81], [3.79, 12.69, 19.1], [3.52, 9.51, 17.83], [1.0, 13.43, 18.22], [0.75, 8.96, 18.25], [2.39, 11.16, 18.27], [0.69, 4.85, 31.25], [2.04, 6.97, 31.16], [4.39, 6.16, 30.8], [3.27, 5.76, 29.32], [0.92, 4.94, 28.9], [2.31, 7.08, 28.61], [1.27, 6.72, 27.15], [3.59, 5.88, 26.8], [1.22, 5.05, 26.45], [0.17, 4.68, 25.01], [1.56, 6.83, 24.64], [3.89, 5.99, 24.3], [2.86, 5.62, 22.88], [0.48, 4.78, 22.52], [1.89, 6.94, 22.13], [0.83, 6.51, 20.74], [3.15, 5.72, 20.34], [0.86, 4.84, 20.13], [4.45, 7.83, 31.25], [1.1, 9.95, 31.16], [3.45, 9.14, 30.8], [2.33, 8.74, 29.32], [4.68, 7.92, 28.9], [1.37, 10.06, 28.61], [0.33, 9.7, 27.15], [2.65, 8.86, 26.8], [0.28, 8.03, 26.45], [3.93, 7.66, 25.01], [0.62, 9.8, 24.65], [2.95, 8.96, 24.29], [1.91, 8.61, 22.85], [4.24, 7.77, 22.45], [0.92, 9.9, 22.12], [4.59, 9.58, 20.62], [2.26, 8.71, 20.31], [4.58, 7.81, 19.89], [3.51, 10.81, 31.25], [0.16, 12.93, 31.16], [2.51, 12.12, 30.8], [1.39, 11.73, 29.32], [3.74, 10.9, 28.9], [0.43, 13.04, 28.61], [4.09, 12.68, 27.15], [1.71, 11.84, 26.8], [4.04, 11.01, 26.45], [2.99, 10.64, 25.01], [4.37, 12.79, 24.67], [1.99, 11.95, 24.3], [0.94, 11.59, 22.89], [3.28, 10.75, 22.51], [4.64, 12.92, 22.21], [3.53, 12.54, 20.85], [1.12, 11.71, 20.41], [3.5, 10.95, 20.1], [2.57, 13.79, 31.25], [3.92, 1.01, 31.16], [1.57, 0.19, 30.8], [0.45, 14.71, 29.32], [2.8, 13.88, 28.9], [4.19, 1.12, 28.61], [3.15, 0.76, 27.15], [0.77, 14.82, 26.8], [3.1, 13.99, 26.45], [2.05, 13.62, 25.01], [3.43, 0.87, 24.67], [1.05, 0.03, 24.32], [4.69, 14.57, 22.91], [2.31, 13.76, 22.52], [3.72, 0.97, 22.17], [2.64, 0.6, 20.78], [0.21, 14.68, 20.39], [2.56, 13.88, 19.94], [1.63, 1.86, 31.25], [2.98, 3.99, 31.16], [0.63, 3.17, 30.8], [4.21, 2.78, 29.32], [1.86, 1.95, 28.9], [3.25, 4.1, 28.61], [2.21, 3.74, 27.15], [4.53, 2.9, 26.8], [2.16, 2.07, 26.45], [1.11, 1.7, 25.01], [2.5, 3.85, 24.66], [0.12, 3.0, 24.31], [3.78, 2.64, 22.88], [1.39, 1.81, 22.54], [2.83, 3.95, 22.19], [1.78, 3.56, 20.79], [4.1, 2.73, 20.29], [1.74, 1.93, 20.1]], "relaxed_positions_A": [[4.49, 3.72, 7.15], [3.14, 6.04, 7.37], [3.14, 1.41, 7.38], [1.04, 5.44, 7.4], [1.05, 2.01, 7.41], [0.88, 14.91, 8.02], [2.19, 3.72, 8.29], [3.55, 14.9, 8.8], [4.66, 2.34, 9.31], [4.66, 5.11, 9.31], [2.29, 6.02, 9.87], [2.29, 1.43, 9.87], [1.32, 3.73, 10.27], [0.0, 7.45, 10.62], [3.16, 3.73, 11.26], [3.59, 1.61, 11.54], [3.59, 5.84, 11.54], [0.83, 2.37, 11.98], [0.83, 5.09, 11.98], [2.35, 0.0, 12.21], [0.01, 0.0, 13.32], [3.18, 2.39, 13.57], [3.18, 5.09, 13.58], [1.23, 1.63, 14.01], [1.2, 5.83, 14.03], [0.81, 3.74, 14.3], [2.38, 0.03, 14.87], [3.69, 3.75, 15.32], [4.68, 6.07, 15.78], [4.66, 1.37, 15.69], [2.31, 2.36, 16.25], [2.32, 5.11, 16.31], [1.34, 14.88, 16.74], [4.53, 3.7, 17.28], [3.31, 14.67, 17.84], [3.44, 5.3, 18.03], [3.48, 1.92, 17.95], [0.74, 6.11, 18.51], [0.82, 1.33, 18.25], [2.1, 3.65, 18.65], [4.49, 11.18, 7.15], [3.14, 13.49, 7.37], [3.14, 8.87, 7.38], [1.04, 12.89, 7.4], [1.05, 9.46, 7.41], [0.88, 7.45, 8.02], [2.19, 11.18, 8.29], [3.55, 7.45, 8.8], [4.66, 9.8, 9.31], [4.66, 12.56, 9.31], [2.29, 13.48, 9.87], [2.29, 8.88, 9.87], [1.32, 11.18, 10.27], [0.0, 14.91, 10.62], [3.16, 11.18, 11.26], [3.59, 9.06, 11.54], [3.59, 13.3, 11.54], [0.83, 9.82, 11.98], [0.83, 12.54, 11.98], [2.35, 7.45, 12.21], [0.01, 7.45, 13.32], [3.19, 9.82, 13.55], [3.21, 12.53, 13.54], [1.25, 9.06, 13.99], [1.28, 13.31, 13.98], [0.86, 11.19, 14.3], [2.35, 7.42, 14.9], [3.68, 11.17, 15.23], [4.69, 13.56, 15.67], [4.68, 8.82, 15.67], [2.32, 9.77, 16.18], [2.35, 12.57, 16.16], [1.25, 7.47, 16.82], [0.02, 11.24, 17.1], [3.21, 7.43, 17.82], [3.76, 12.73, 19.09], [3.51, 9.53, 17.89], [0.99, 13.43, 18.24], [0.72, 8.95, 18.29], [2.4, 11.19, 18.33], [0.71, 4.83, 31.31], [2.06, 6.95, 31.22], [4.41, 6.14, 30.86], [3.3, 5.75, 29.38], [0.94, 4.92, 28.96], [2.33, 7.06, 28.68], [1.29, 6.71, 27.22], [3.61, 5.87, 26.86], [1.24, 5.03, 26.51], [0.19, 4.67, 25.07], [1.58, 6.81, 24.69], [3.91, 5.98, 24.35], [2.87, 5.61, 22.93], [0.48, 4.77, 22.56], [1.89, 6.93, 22.18], [0.82, 6.51, 20.79], [3.14, 5.69, 20.4], [0.85, 4.83, 20.21], [4.47, 7.81, 31.31], [1.12, 9.94, 31.22], [3.47, 9.12, 30.86], [2.36, 8.73, 29.38], [4.7, 7.9, 28.96], [1.39, 10.05, 28.68], [0.35, 9.69, 27.22], [2.67, 8.85, 26.86], [0.3, 8.01, 26.51], [3.95, 7.65, 25.07], [0.63, 9.78, 24.69], [2.96, 8.95, 24.35], [1.92, 8.59, 22.9], [4.25, 7.75, 22.5], [0.93, 9.88, 22.17], [4.58, 9.54, 20.69], [2.26, 8.69, 20.35], [4.58, 7.79, 19.96], [3.53, 10.79, 31.31], [0.18, 12.92, 31.22], [2.53, 12.1, 30.86], [1.42, 11.71, 29.38], [3.76, 10.88, 28.96], [0.45, 13.03, 28.68], [4.11, 12.67, 27.22], [1.73, 11.83, 26.86], [4.06, 11.0, 26.51], [3.01, 10.63, 25.07], [4.38, 12.77, 24.71], [2.01, 11.94, 24.35], [0.94, 11.57, 22.94], [3.28, 10.73, 22.55], [4.65, 12.91, 22.25], [3.54, 12.53, 20.86], [1.09, 11.67, 20.46], [3.48, 10.9, 20.15], [2.59, 13.78, 31.31], [3.94, 0.99, 31.22], [1.59, 0.18, 30.86], [0.48, 14.69, 29.38], [2.82, 13.87, 28.96], [4.21, 1.1, 28.68], [3.17, 0.74, 27.22], [0.79, 14.81, 26.86], [3.12, 13.98, 26.51], [2.07, 13.61, 25.07], [3.45, 0.85, 24.71], [1.07, 0.01, 24.37], [4.72, 14.56, 22.96], [2.33, 13.74, 22.55], [3.72, 0.95, 22.23], [2.64, 0.59, 20.83], [0.21, 14.66, 20.42], [2.56, 13.87, 19.99], [1.65, 1.85, 31.31], [3.0, 3.97, 31.22], [0.65, 3.16, 30.86], [4.23, 2.77, 29.38], [1.88, 1.94, 28.96], [3.27, 4.08, 28.68], [2.23, 3.72, 27.22], [4.55, 2.88, 26.86], [2.18, 2.05, 26.51], [1.13, 1.68, 25.07], [2.52, 3.83, 24.71], [0.14, 2.99, 24.36], [3.79, 2.62, 22.94], [1.4, 1.79, 22.58], [2.83, 3.93, 22.24], [1.78, 3.54, 20.85], [4.09, 2.72, 20.33], [1.72, 1.92, 20.16]], "largest_force_eV_per_A": 0.058}, "run_times": ["structure search with the learned potential PET-MAD and D3 (170 atoms): 455 s on 16 vCPUs (AMD EPYC).", "r²SCAN+rVV10 relaxation of a slab in our DFT code, 7 runs (80 to 170 atoms): 102 to 536 s each on 16 vCPUs (AMD EPYC, Intel Xeon).", "r²SCAN+rVV10 single point of a slab in our DFT code, 7 runs (80 to 170 atoms): 52 to 336 s each on 16 vCPUs (AMD EPYC, Intel Xeon)."]}